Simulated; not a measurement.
{"formula": "Ca4Cu3Ag", "space_group": "Pmm2", "property": "orbital make-up of the electronic states", "method": {"name": "r²SCAN, with Löwdin's projections of the states", "program": "our DFT code", "known_error": "In our tests on 61 crystals, our DFT code and VASP agreed within 0.05 eV on a centre and 1 point on a share nine times in ten, but another choice of orbitals often changes a share by 10 to 60% of itself, and typically moves a centre by 0.1 eV, or by 0.3 for an early metal's d and 0.7 for a metal's p."}, "notes": ["Our DFT code projects the states on free atoms' orbitals, made orthogonal by Löwdin's method, and our own script averages over energy, so counts and shares are approximate.", "A shell's centre is the mean energy of the middle 80% of its filled states, over all its element's atoms, and its marks are the means around their 10% and 90% points. Its count includes its share of the bonds, so a formally empty shell has one too.", "Energies are from the Fermi level, and states are counted down to −12 eV. A shell may have gaps between its marks, so its centre is a mean and needn't be a level. Weight in a distant band can pull a mark far out, and the centre too.", "Densities of states are of both spins, and are converged to about 5%, except beside narrow peaks and in dips. Those at the Fermi level are averaged over about 0.1 eV, so beside a steep edge they take in its tail.", "The empty d shell of Ca is projected on for the shares, and not for the counts.", "The d shell of Ca is wide enough to take in part of the neighbours' states, so its weight at the Fermi level can be too high."], "caution": "Some of these results are doubtful; see the notes after them.", "structure": {"cell": {"a": 4.194, "b": 4.298, "c": 10.853}, "sites": [["Ca", "1a", 0, 0, 0], ["Ca", "1b", 0, 0.5, 0.2923], ["Ca", "1c", 0.5, 0, 0.5043], ["Ca", "1d", 0.5, 0.5, 0.7805], ["Cu", "1a", 0, 0, 0.6986], ["Cu", "1b", 0, 0.5, 0.5878], ["Cu", "1c", 0.5, 0, 0.2147], ["Ag", "1d", 0.5, 0.5, 0.0787]], "relaxed_in": "r²SCAN", "starting_structure": "a calculated one from the Alexandria database"}, "values": {"filled_shells": {"Cu 3d": {"electrons_per_atom": 9.9, "centre_eV": -2.97, "lower_mark_eV": -3.5, "upper_mark_eV": -2.4}, "Ag 4d": {"electrons_per_atom": 9.9, "centre_eV": -5.4, "lower_mark_eV": -5.7, "upper_mark_eV": -4.9}}, "states_at_the_fermi_level_per_eV_per_atom": 0.53, "mean_states_per_eV_per_atom_in_ranges_from_the_fermi_level": {"−1.5 to 0 eV": 0.36, "−0.3 to 0 eV": 0.43, "0 to 0.3 eV": 0.62, "0 to 1.5 eV": 0.79}, "shares_at_the_fermi_level_percent": {"Ca 3d": 47, "Cu 3d": 4, "Ag 4d": 1, "the rest": 48}, "states_at_the_fermi_level_per_eV_per_atom_of_its_element": {"Ca 3d": 0.5, "Cu 3d": 0.055, "Ag 4d": 0.031}}, "ground_state": {"method": "r²SCAN", "program": "our DFT code", "energy_above_hull_meV_per_atom": 13, "magnetic_order": "none"}, "notes_on_the_results": {"notes": ["Within 1.5 eV of the Fermi level the density of states, per eV and atom and averaged over about 0.1 eV, is highest (1.18) at the upper end of that range. Within 1.5 eV of the Fermi level it is lowest (0.21) at −1.15 eV.", "The rest of the states lies in shells that aren't named, such as most elements' outer s, or in no orbital, as between the atoms. At the Fermi level it is so large that the named shells are a poor description. Most metals' empty p shells aren't projected on, so their neighbours' counts and shares take in part of that weight."]}, "run_times": {"this_property": ["Our DFT code, r²SCAN single point with density of states, 2 runs (8 atoms, 288 k-points, 1,440-point k-mesh for the density of states): 42 to 61 s each on 16 vCPUs (AMD EPYC).", "Of these, the runs added for the analysis of the shells (methods run: r²SCAN) used 16 vCPU-minutes.", "Of these, the runs added for the analysis of the Fermi level (methods run: r²SCAN) used 11 vCPU-minutes.", "A calculation may also rest on runs that weren't added for it."]}}